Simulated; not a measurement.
{"fragment": "cyclo[C(CH)CHCHCHCH]", "formula": "C6H5", "face": "PtSi(011)", "about": "Part of a network of reactions for the thermal atomic layer deposition of PtSi on itself. The slab was cut from the crystal at rev-vdW-DF2's lattice (a = 5.657, b = 3.626, c = 5.967 Å), and is 8.2 Å thick, with its lowest 50% of atoms held and Si outermost. In rev-vdW-DF2 it had the lowest surface energy of 37 endings of 9 low-index faces that aren't polar, each in its smallest cell, at chemical potentials midway between those of the film's equilibria with its two neighbouring solids. In rev-vdW-DF2's tests of this slab with Cl, CO and an adatom, a finer k-mesh than the energies' moved an energy of adsorption by up to 0.02 eV (1.4%), and more held layers by 0.11 eV (9.7%), where the percentages are of those energies' mean size.", "method": "Plane-wave PAW DFT. rev-vdW-DF2 made the structures and vibrations, from starts that learned potentials proposed, and r²SCAN+rVV10, optB88-vdW and RPBE are single points on those structures. optB88-vdW is close kin to rev-vdW-DF2, so their agreement shows little, and RPBE has no dispersion, so it binds large fragments too weakly. A star marks what is adsorbed. Each fragment is alone in its cell on a clean face, where a film that grows is crowded and rough. Energies are electronic, with no zero-point energy unless they say so. The slab is Pt48Si48, with its lowest 48 atoms held, in a cell of 1.58 nm² by 25 Å, with a dipole correction. Its k-mesh is 2×2 shifted for structures and 2×2 shifted for energies, which are extrapolated from a Gaussian smearing of 0.2 eV. Each energy had a search for lower electronic states. rev-vdW-DF2's also tested for a magnet, and the other methods have spin only where it found one. Free molecules and solids were relaxed in rev-vdW-DF2 too, in cells and meshes of their own, and each method has one cutoff for them and the slab. Atoms count as bonded within 1.22 times the sum of their covalent radii plus 0.1 Å, and hollows of different stacking aren't told apart. Wavenumbers are with the slab held still, so by the reduced mass the stretch of a bond to one of its atoms is too low, by up to about half where that atom is much the lighter.", "search": "The learned potential PET-MAD relaxed 112 starts, which were made by docking it at random sites. It then tried 96 changes to the lowest. Another learned potential relaxed 144 more starts. DFT relaxed 5 of the proposed structures.", "known_errors": ["Against 9 binding energies of H, O and small molecules on Ru, Rh and Ir, derived from measurements, the mean absolute error was 0.33 eV (29% of the mean size) in rev-vdW-DF2, 0.49 (43%) in r²SCAN+rVV10, 0.33 (29%) in optB88-vdW and 0.29 (25%) in RPBE. In rev-vdW-DF2, all of them were too strong. RPBE's error is mostly that of NH₃ and two alkanes, which it binds too weakly or not at all. In rev-vdW-DF2, 7 differences between them of over 0.2 eV (0.61 on average) were 25% off, and 100% had the right sign. So rev-vdW-DF2 missed our pass mark (0.2 eV and 25%, with differences under 50% off and 85% right in sign). Trends between faces are barely tested. No measured case had a halogen, a precursor or a large ligand, or was on Mo or a compound.", "A random 75 early fragments were searched again, about three times as hard and from another seed. In rev-vdW-DF2 that found a state over 0.1 eV lower (3% of a mean formation energy) in 6 of them, by at most 0.8 eV. The larger ones among them had had about 50 to 65 starts on PET-MAD, where later ones have 112."], "formation_energy_eV": {"reaction": "6 CH4(g) → cyclo[C(CH)CHCHCHCH]* + 9.5 H2(g)", "rev-vdW-DF2": 6.25, "r²SCAN+rVV10": 6.91, "optB88-vdW": 6.21, "RPBE": 7.8, "range": "1.59 eV, 23% of their mean size (0.70 eV without RPBE)", "signs": "agree"}, "in_rev-vdW-DF2": {"bonded": "C to 1 Pt and 1 Si; C to 1 Si", "bonds_to_the_slab_Å": {"C1–Si(s)": [1.85], "C1–Pt(s)": [2.44], "C10–Si(s)": [1.94]}, "own_bonds_Å": {"C1–C3": 1.43, "C3–C4": 1.39, "C4–C6": 1.43, "C6–C8": 1.37, "C3–C10": 1.51, "C8–C10": 1.49}, "bader_charge_e": -1.2, "bader_charges_e": {"C1": -0.78, "C3": -0.01, "C4": -0.02, "C6": -0.02, "C8": -0.04, "C10": -0.59}, "work_function_eV": {"clean": 5.07, "with_it": 4.63}, "d_band_centre_of_the_bonded_atoms_when_clean_eV": -3.52, "largest_move_of_a_slab_atom_Å": 0.12, "poses_and_their_eV_above_it_on_the_structures_mesh": [["C to 1 Pt and 1 Si; C to 1 Si", 0.0], ["C to 1 Si (×2)", 0.11], ["C to 1 Si (×2); C to 1 Pt", 0.21]], "structure_Å": "C1 0.00 0.00 1.18; H2 1.05 -0.16 1.47; C3 -0.93 -0.77 1.95; C4 -0.57 -1.81 2.80; H5 0.46 -2.06 3.06; C6 -1.73 -2.54 3.20; H7 -1.72 -3.42 3.85; C8 -2.84 -1.98 2.63; H9 -3.87 -2.30 2.76; C10 -2.44 -0.83 1.79; H11 -2.98 0.10 1.98; Pt(s) -0.36 -1.01 -1.01; Si(s) -0.27 1.35 -0.05; Si(s) -2.66 -1.19 -0.11"}, "run_times": ["a search for a fragment's poses with the learned potential PET-MAD (107 atoms): 853 s on 16 vCPUs (AMD EPYC).", "relaxations with a learned potential, and not DFT (107 atoms): 27 s on one shared H100.", "rev-vdW-DF2 relaxation of a slab, 6 runs (96 to 107 atoms): 43 to 389 s each on 16 vCPUs (AMD EPYC, Intel Xeon).", "rev-vdW-DF2 single point on a slab, with a search for lower electronic states, 3 runs (96 to 107 atoms): 25 to 295 s each on 16 vCPUs (AMD EPYC).", "r²SCAN+rVV10 single point on a slab, with a search for lower electronic states, 2 runs (96 to 107 atoms): 137 to 247 s each on 16 vCPUs (AMD EPYC).", "optB88-vdW single point on a slab, with a search for lower electronic states, 2 runs (96 to 107 atoms): 42 to 92 s each on 16 vCPUs (AMD EPYC, Intel Xeon).", "RPBE single point on a slab, with a search for lower electronic states, 2 runs (96 to 107 atoms): 25 to 37 s each on 16 vCPUs (AMD EPYC).", "rev-vdW-DF2 force constants of an adsorbate by finite differences in the DFT code, 2 runs (107 atoms): 1,232 to 1,921 s each on 16 vCPUs (Intel Xeon)."]}